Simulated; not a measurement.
{"formula": "CaMg2Rh", "space_group": "Pnma", "property": "shifts of the vibrations at Γ with pressure", "method": {"name": "harmonic modes at Γ, from force constants by perturbation theory in r²SCAN, in cells with 2% less and more volume, with the shape and atoms relaxed", "program": "The DFT code, with our own scripts for the modes and their slopes", "known_error": "In our only test on a metal, Sb, the slope was nearly twice the measured one, while in 14 insulators without moments, half of 62 measured slopes, all under 10 cm⁻¹ per GPa, were met within 0.4."}, "notes": ["A Grüneisen parameter is −d ln ν/d ln V, and a slope is that times the frequency over the bulk modulus, both at zero pressure and 0 K.", "In our tests, two codes' Grüneisen parameters differed by up to 0.15 for lines above 170 cm⁻¹, and mostly by up to 0.4 for those from 90 to 150, and none under 90 was compared. For a line near 90 cm⁻¹ that pressure softens fast, they were −5.9 and −4.4.", "In our tests on 20 non-magnetic metals in r²SCAN, 1.5 times the k-points along each axis changed the highest line's Grüneisen parameter by 3% or less in 18, and by 10 and 14% in the other two.", "The k-points can move a metal's low modes far: in our tests a denser mesh raised one by half in one metal, and made a large imaginary one real in another."], "caution": "Some of these results are doubtful; see the notes after them.", "structure": {"cell": {"a": 7.838, "b": 7.835, "c": 5.68}, "sites": [["Ca", "4c", 0.0343, 0.25, 0.0973], ["Mg", "8d", 0.1652, 0.0578, 0.6043], ["Rh", "4c", 0.3728, 0.25, 0.8809]], "relaxed_in": "r²SCAN", "starting_structure": "a calculated one from the Materials Cloud three-dimensional crystals database, as copied in the data set Massive Atomic Diversity"}, "values": {"highest_mode_slope_cm-1_per_GPa": 7.9, "highest_mode_gruneisen_parameter": 1.49, "least_gruneisen_parameter_of_modes_from_50_cm-1": 0.2, "modes": [{"frequency_cm-1": 78, "symmetry": "B3g", "allowed_in": "Raman", "gruneisen_parameter": 0.2, "slope_cm-1_per_GPa": 0.3, "kinetic_energy_and_motion": "Rh 73%, Ca 15%"}, {"frequency_cm-1": 79, "symmetry": "Ag", "allowed_in": "Raman", "gruneisen_parameter": 1.1, "slope_cm-1_per_GPa": 1.5, "kinetic_energy_and_motion": "Rh 93%"}, {"frequency_cm-1": 92, "symmetry": "B2g", "allowed_in": "Raman", "gruneisen_parameter": 0.6, "slope_cm-1_per_GPa": 1.0, "kinetic_energy_and_motion": "Rh 85%"}, {"frequency_cm-1": 97, "symmetry": "B3u", "allowed_in": "infrared", "gruneisen_parameter": 1.1, "slope_cm-1_per_GPa": 1.9, "kinetic_energy_and_motion": "Rh 94%"}, {"frequency_cm-1": 98, "symmetry": "Au", "allowed_in": "neither Raman nor infrared", "gruneisen_parameter": 1.3, "slope_cm-1_per_GPa": 2.2, "kinetic_energy_and_motion": "Rh 92%"}, {"frequency_cm-1": 101, "symmetry": "Ag", "allowed_in": "Raman", "gruneisen_parameter": 1.1, "slope_cm-1_per_GPa": 2.0, "kinetic_energy_and_motion": "Rh 83%"}, {"frequency_cm-1": 109, "symmetry": "B2g", "allowed_in": "Raman", "gruneisen_parameter": 0.7, "slope_cm-1_per_GPa": 1.4, "kinetic_energy_and_motion": "Rh 94%"}, {"frequency_cm-1": 109, "symmetry": "B1g", "allowed_in": "Raman", "gruneisen_parameter": 1.5, "slope_cm-1_per_GPa": 2.9, "kinetic_energy_and_motion": "Rh 73%, Ca 22%"}, {"frequency_cm-1": 110, "symmetry": "B1u", "allowed_in": "infrared", "gruneisen_parameter": 0.7, "slope_cm-1_per_GPa": 1.4, "kinetic_energy_and_motion": "Rh 86%"}, {"frequency_cm-1": 110, "symmetry": "B2u", "allowed_in": "infrared", "gruneisen_parameter": 0.7, "slope_cm-1_per_GPa": 1.4, "kinetic_energy_and_motion": "Ca 57%, Rh 34%"}, {"frequency_cm-1": 119, "symmetry": "B3g", "allowed_in": "Raman", "gruneisen_parameter": 0.8, "slope_cm-1_per_GPa": 1.7, "kinetic_energy_and_motion": "Ca 57%, Mg 25%, Rh 18%"}, {"frequency_cm-1": 120, "symmetry": "B1u", "allowed_in": "infrared", "gruneisen_parameter": 1.2, "slope_cm-1_per_GPa": 2.7, "kinetic_energy_and_motion": "Ca 41%, Rh 37%, Mg 22%"}, {"frequency_cm-1": 128, "symmetry": "B3u", "allowed_in": "infrared", "gruneisen_parameter": 2.1, "slope_cm-1_per_GPa": 4.7, "kinetic_energy_and_motion": "Ca 65%, Mg 25%"}, {"frequency_cm-1": 129, "symmetry": "Au", "allowed_in": "neither Raman nor infrared", "gruneisen_parameter": 0.6, "slope_cm-1_per_GPa": 1.4, "kinetic_energy_and_motion": "Ca 88%"}, {"frequency_cm-1": 133, "symmetry": "B2g", "allowed_in": "Raman", "gruneisen_parameter": 1.2, "slope_cm-1_per_GPa": 2.8, "kinetic_energy_and_motion": "Ca 64%, Mg 26%"}, {"frequency_cm-1": 143, "symmetry": "Ag", "allowed_in": "Raman", "gruneisen_parameter": 1.2, "slope_cm-1_per_GPa": 3.1, "kinetic_energy_and_motion": "Ca 57%, Mg 32%"}, {"frequency_cm-1": 147, "symmetry": "B1g", "allowed_in": "Raman", "gruneisen_parameter": 0.8, "slope_cm-1_per_GPa": 2.2, "kinetic_energy_and_motion": "Ca 39%, Mg 35%, Rh 25%"}, {"frequency_cm-1": 156, "symmetry": "B3u", "allowed_in": "infrared", "gruneisen_parameter": 1.6, "slope_cm-1_per_GPa": 4.4, "kinetic_energy_and_motion": "Ca 58%, Rh 35%"}, {"frequency_cm-1": 162, "symmetry": "B1u", "allowed_in": "infrared", "gruneisen_parameter": 1.6, "slope_cm-1_per_GPa": 4.7, "kinetic_energy_and_motion": "Ca 62%, Mg 24%"}, {"frequency_cm-1": 163, "symmetry": "B2g", "allowed_in": "Raman", "gruneisen_parameter": 1.8, "slope_cm-1_per_GPa": 5.2, "kinetic_energy_and_motion": "Ca 84%"}, {"frequency_cm-1": 172, "symmetry": "Au", "allowed_in": "neither Raman nor infrared", "gruneisen_parameter": 0.87, "slope_cm-1_per_GPa": 2.6, "kinetic_energy_and_motion": "Mg 94%"}, {"frequency_cm-1": 172, "symmetry": "Ag", "allowed_in": "Raman", "gruneisen_parameter": 1.23, "slope_cm-1_per_GPa": 3.8, "kinetic_energy_and_motion": "Ca 90%"}, {"frequency_cm-1": 186, "symmetry": "B1g", "allowed_in": "Raman", "gruneisen_parameter": 0.64, "slope_cm-1_per_GPa": 2.1, "kinetic_energy_and_motion": "Mg 65%, Ca 33%"}, {"frequency_cm-1": 188, "symmetry": "B2u", "allowed_in": "infrared", "gruneisen_parameter": 1.36, "slope_cm-1_per_GPa": 4.5, "kinetic_energy_and_motion": "Mg 100%"}, {"frequency_cm-1": 193, "symmetry": "Au", "allowed_in": "neither Raman nor infrared", "gruneisen_parameter": 1.55, "slope_cm-1_per_GPa": 5.3, "kinetic_energy_and_motion": "Mg 95%"}, {"frequency_cm-1": 195, "symmetry": "Ag", "allowed_in": "Raman", "gruneisen_parameter": 0.96, "slope_cm-1_per_GPa": 3.3, "kinetic_energy_and_motion": "Mg 66%, Ca 34%"}, {"frequency_cm-1": 199, "symmetry": "B3g", "allowed_in": "Raman", "gruneisen_parameter": 1.38, "slope_cm-1_per_GPa": 4.9, "kinetic_energy_and_motion": "Mg 97%"}, {"frequency_cm-1": 215, "symmetry": "B2g", "allowed_in": "Raman", "gruneisen_parameter": 1.45, "slope_cm-1_per_GPa": 5.5, "kinetic_energy_and_motion": "Mg 81%"}, {"frequency_cm-1": 216, "symmetry": "B1u", "allowed_in": "infrared", "gruneisen_parameter": 1.56, "slope_cm-1_per_GPa": 6.0, "kinetic_energy_and_motion": "Mg 69%, Ca 28%"}, {"frequency_cm-1": 218, "symmetry": "Au", "allowed_in": "neither Raman nor infrared", "gruneisen_parameter": 1.79, "slope_cm-1_per_GPa": 7.0, "kinetic_energy_and_motion": "Mg 96%"}, {"frequency_cm-1": 220, "symmetry": "B3u", "allowed_in": "infrared", "gruneisen_parameter": 1.71, "slope_cm-1_per_GPa": 6.7, "kinetic_energy_and_motion": "Mg 72%, Ca 21%"}, {"frequency_cm-1": 223, "symmetry": "B1g", "allowed_in": "Raman", "gruneisen_parameter": 1.53, "slope_cm-1_per_GPa": 6.0, "kinetic_energy_and_motion": "Mg 94%"}, {"frequency_cm-1": 223, "symmetry": "B2u", "allowed_in": "infrared", "gruneisen_parameter": 1.53, "slope_cm-1_per_GPa": 6.0, "kinetic_energy_and_motion": "Mg 88%"}, {"frequency_cm-1": 230, "symmetry": "B1u", "allowed_in": "infrared", "gruneisen_parameter": 1.1, "slope_cm-1_per_GPa": 4.5, "kinetic_energy_and_motion": "Mg 57%, Ca 40%"}, {"frequency_cm-1": 230, "symmetry": "B2u", "allowed_in": "infrared", "gruneisen_parameter": 2.01, "slope_cm-1_per_GPa": 8.2, "kinetic_energy_and_motion": "Mg 78%"}, {"frequency_cm-1": 234, "symmetry": "B3g", "allowed_in": "Raman", "gruneisen_parameter": 1.38, "slope_cm-1_per_GPa": 5.8, "kinetic_energy_and_motion": "Mg 73%, Ca 26%"}, {"frequency_cm-1": 246, "symmetry": "B3u", "allowed_in": "infrared", "gruneisen_parameter": 1.24, "slope_cm-1_per_GPa": 5.4, "kinetic_energy_and_motion": "Mg 72%, Ca 28%"}, {"frequency_cm-1": 246, "symmetry": "Ag", "allowed_in": "Raman", "gruneisen_parameter": 1.44, "slope_cm-1_per_GPa": 6.3, "kinetic_energy_and_motion": "Mg 96%"}, {"frequency_cm-1": 251, "symmetry": "B2g", "allowed_in": "Raman", "gruneisen_parameter": 1.39, "slope_cm-1_per_GPa": 6.2, "kinetic_energy_and_motion": "Mg 81%, Ca 18%"}, {"frequency_cm-1": 260, "symmetry": "B3g", "allowed_in": "Raman", "gruneisen_parameter": 1.71, "slope_cm-1_per_GPa": 7.9, "kinetic_energy_and_motion": "Mg 92%"}, {"frequency_cm-1": 266, "symmetry": "B1g", "allowed_in": "Raman", "gruneisen_parameter": 1.27, "slope_cm-1_per_GPa": 6.0, "kinetic_energy_and_motion": "Mg 100%"}, {"frequency_cm-1": 272, "symmetry": "B1u", "allowed_in": "infrared", "gruneisen_parameter": 1.46, "slope_cm-1_per_GPa": 7.0, "kinetic_energy_and_motion": "Mg 95%"}, {"frequency_cm-1": 280, "symmetry": "B3u", "allowed_in": "infrared", "gruneisen_parameter": 1.46, "slope_cm-1_per_GPa": 7.3, "kinetic_energy_and_motion": "Mg 97%"}, {"frequency_cm-1": 284, "symmetry": "Ag", "allowed_in": "Raman", "gruneisen_parameter": 1.44, "slope_cm-1_per_GPa": 7.3, "kinetic_energy_and_motion": "Mg 95%"}, {"frequency_cm-1": 300, "symmetry": "B2g", "allowed_in": "Raman", "gruneisen_parameter": 1.49, "slope_cm-1_per_GPa": 7.9, "kinetic_energy_and_motion": "Mg 91%"}], "bulk_modulus_GPa": 56, "percent_change_of_axes_for_1_percent_of_volume": {"a": 0.3, "b": 0.28, "c": 0.43}}, "ground_state": {"method": "r²SCAN", "program": "dft", "energy_above_hull_meV_per_atom": 0, "magnetic_order": "none"}, "notes_on_the_results": {"notes": ["If it's really a metal, free electrons largely hide the infrared lines.", "A separate calculation of its harmonic spectrum, by frozen waves, found no imaginary mode at its own wavevectors."]}, "run_times": {"this_property": ["r²SCAN relaxation in a fixed cell, 6 runs (16 atoms, 250 k-points): from 8 s (1 step) to 47 s (3 steps) on 16 vCPUs, summing to 2.8 min.", "r²SCAN DFPT Γ-point phonons with their ground state, 3 runs (16 atoms, 250 k-points): 55 to 62 min each on 16 vCPUs (Intel Xeon), summing to 2.9 h.", "Together these used 47 vCPU-hours."]}}